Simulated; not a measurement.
{"formula": "CaBiF5", "space_group": "P2_1/c", "property": "Bader charges", "method": {"name": "r²SCAN, with Bader's analysis of the density", "program": "our DFT code", "known_error": "In our tests on over 100 crystals, our DFT code's and VASP's mean charges of an element differed by 0.01 e in the median, and by about 0.3 e at most, in perchlorates, where our DFT code's match a calculation with all the electrons."}, "notes": ["A Bader charge is not an oxidation state: in a salt it's usually smaller, and in an alloy it also counts how the atoms share the space.", "Our own script averages the atoms' charges, and gives any maximum of the density on a bond between two like atoms of a non-metal or metalloid to those atoms.", "The values leave out spin–orbit coupling.", "The remaining notes are on the crystal's structure and ground state.", "Without spin–orbit coupling, the gap in r²SCAN of a compound of Pb, Bi or Po can be far wider than the real one, as it is in PbTe and Bi₂Te₃.", "With spin–orbit coupling a gap in r²SCAN is usually too narrow, so it needn't be nearer the real one than the gap without."], "caution": "The crystal's structure or ground state is in some doubt; see the notes after the results.", "values": {"mean_charges_e": {"Ca": 1.71, "Bi": 2.26, "F": -0.79}, "mean_basin_volumes_Å3": {"Ca": 11.6, "Bi": 18.1, "F": 14.8}}, "structure": {"cell": {"a": 6.09, "b": 11.113, "c": 7.563, "beta": 126}, "sites": [["Ca", "4e", 0.0181, 0.0191, 0.2565], ["Bi", "4e", 0.4527, 0.2467, 0.694], ["F", "4e", 0.187, 0.084, 0.6106], ["F", "4e", 0.1805, 0.088, 1.0652], ["F", "4e", 0.3606, 0.6344, 0.4336], ["F", "4e", 0.1728, 0.2275, 0.3415], ["F", "4e", 0.3566, 0.6174, 0.9089]], "relaxed_in": "r²SCAN", "starting_structure": "a calculated one from the Materials Project"}, "ground_state": {"method": "r²SCAN", "program": "our DFT code", "energy_above_hull_meV_per_atom": 38, "magnetic_order": "none"}, "notes_on_the_results": {"notes": ["The remaining notes are on the crystal's structure and ground state.", "The crystal's relaxation moved far from the starting structure."]}, "run_times": {"this_property": ["Our DFT code, r²SCAN single point with Bader charges (28 atoms, 108 k-points): 36 s on 16 vCPUs (Intel Xeon)."]}}